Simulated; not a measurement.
{"formula": "SrY3V4O16", "space_group": "P-4m2", "property": "relaxed structure and formation energy", "method": {"name": "r²SCAN", "program": "dft", "known_error": "On oxides and halides in our tests, it missed measured formation enthalpies by 0.07 eV per atom and volumes by 1% on average. Its competing phases and elements may have used any of our builds. Put on one zero, their energies agreed within 0.13 meV per atom in nine of ten, but about one magnetic run in fifty ended in another state."}, "notes": ["A learned potential took the relaxation's first steps, and DFT finished it. No distortion of lower symmetry was looked for, except any that an order of spins or orbitals brings, so the crystal may be unstable against one.", "The hull is built from a list of measured and predicted phases of these elements, in the same method. Most of those were relaxed by a learned potential and then loosely by DFT, which in a few left the potential's cell as it was.", "In our tests the cohesive energies of 22 transition metals missed by 0.4 eV per atom on average, and a compound carries its elements' errors in proportion.", "The states at the Fermi level are averaged over about 0.1 eV.", "A label such as Y1 counts that element's sites, in the structure's order.", "The formation energy is relative to fcc Sr (ferromagnetic in r²SCAN, unlike the real metal; the moments lower that metal by about 8 meV per Sr atom), hcp Y (ferromagnetic in r²SCAN, unlike the real metal; the moments lower that metal by about 40 meV per Y atom), bcc V and O₂ molecules.", "Our list of phases has no other structure of this formula, so none was compared.", "Without a U, r²SCAN can turn an insulating oxide or halide with moments into a metal.", "r²SCAN can give a metal moments that are too large, or that the real one lacks, and can choose the wrong order."], "caution": "Some of these results are doubtful; see the notes after them.", "structure": {"cell": {"a": 7.226, "c": 6.35}, "sites": [["Sr", "1a", 0, 0, 0], ["Y", "1c", 0.5, 0.5, 0.5], ["Y", "2g", 0, 0.5, 0.2437], ["V", "1b", 0.5, 0.5, 0], ["V", "1d", 0, 0, 0.5], ["V", "2g", 0, 0.5, 0.7422], ["O", "4j", 0.1908, 0, 0.6586], ["O", "4j", 0.3252, 0, 0.0819], ["O", "4k", 0.1851, 0.5, 0.5703], ["O", "4k", 0.3174, 0.5, 0.1717]], "relaxed_in": "r²SCAN", "before_relaxation": {"source": "a guess, made by putting other elements into another crystal's structure, and relaxing or resizing it with learned potentials", "space_group": "P-4m2", "cell": {"a": 7.231, "c": 6.342}, "sites": [["Sr", "1a", 0, 0, 0], ["Y", "1c", 0.5, 0.5, 0.5], ["Y", "2g", 0, 0.5, 0.2475], ["V", "1b", 0.5, 0.5, 0], ["V", "1d", 0, 0, 0.5], ["V", "2g", 0, 0.5, 0.7465], ["O", "4j", 0.1911, 0, 0.6599], ["O", "4j", 0.3255, 0, 0.0757], ["O", "4k", 0.1858, 0.5, 0.5733], ["O", "4k", 0.3173, 0.5, 0.1735]]}}, "values": {"formation_energy_eV_per_atom": -3.085, "energy_above_hull_meV_per_atom": 81, "cohesive_energy_eV_per_atom": 6.35, "band_gap_eV": 0.0, "states_at_fermi_level_per_eV_per_atom": 0.33, "unenhanced_sommerfeld_coefficient_mJ_per_K2_per_mol_of_atoms": 0.78, "density_g_per_cm3": 4.08, "volume_Å3_per_atom": 13.82, "magnetic_order": "ferromagnetic", "kind_of_order_is_decided_in_this_method": false, "net_moment_μB_per_formula_unit": 1.0, "dimensions_of_bonding": 3, "is_polar": false, "nearest_neighbours_Å": {"V–O": 1.69, "Y–O": 2.32, "Sr–O": 2.41}, "neighbours": {"Sr": "8 O (4 at 2.41 and 4 at 2.57 Å) [distorted SrO₈ triangular dodecahedron]", "Y1 and Y2": "8 O at 2.32 to 2.47 Å", "V1, V2 and V3": "4 O at 1.69 to 1.73 Å [VO₄ tetrahedron, angles 97 to 115°]", "O1 and O2": "1 V at 1.69 to 1.71 Å, 1 Y at 2.32 to 2.42 Å and 1 Sr at 2.41 to 2.57 Å", "O3 and O4": "1 V at 1.71 to 1.73 Å and 2 Y at 2.32 to 2.47 Å"}, "shortest_distances_of_other_pairs_Å": {"Y–V": 3.17, "Sr–V": 3.17, "V–V": 3.93, "Sr–Y": 3.93, "Y–Y": 3.96}, "lowest_mixture_of_other_formulas": [{"formula": "YVO4", "space_group": "I4_1/amd", "share_of_atoms": 0.75, "formation_energy_eV_per_atom": -3.294, "structure_is_from": "the Materials Project"}, {"formula": "Sr2V2O7", "space_group": "P-1", "share_of_atoms": 0.229, "formation_energy_eV_per_atom": -3.033, "structure_is_from": "the Materials Project"}, {"formula": "O2", "space_group": "C2/m", "share_of_atoms": 0.021, "formation_energy_eV_per_atom": -0.028, "structure_is_from": "the Materials Project"}], "energy_above_that_mixture_meV_per_atom": 81}, "notes_on_the_results": {"notes": ["Through its 8 O, Sr shares edges with 4 Y and 2 V, and corners with 4 V. Through its 8 O, Y1 shares edges with 4 Y and 2 V, and corners with 4 V. Through its 8 O, Y2 shares edges with 2 Sr, 2 Y and 2 V, and corners with 4 V. Through its 4 O, V1 shares edges with 2 Y, and corners with 4 Y. Through its 4 O, V2 shares edges with 2 Sr, and corners with 4 Y. Through its 4 O, V3 shares edges with 2 Y, and corners with 2 Sr and 2 Y.", "The relaxed crystal is itself among the listed phases, one built by analogy with a form of SrCe₃V₄O₁₆.", "The magnetic order is undecided, since the lowest states are too close to rank with confidence.", "Its Fermi level lies about 0.2 eV below a gap of about 3.3 eV, with 1 hole between them for every 24 atoms. A functional without exact exchange, or a high symmetry, can spread out a carrier that the real crystal traps."]}, "run_times": {"relaxation_and_ground_state": ["The learned potential PET-OMat, first guess at the structure, which DFT may not use (24 atoms): 14 s on 4 vCPUs (AMD EPYC).", "r²SCAN single point, 9 runs (24 atoms): from 16 s (54 k-points, light settings) to 40 s (54 k-points, spin-polarised, light settings) on 4 vCPUs (AMD EPYC), summing to 4.4 min.", "r²SCAN single point, 3 runs: from 15 s (24 atoms, 250 k-points) to 35 s (48 atoms, 36 k-points, spin-polarised, light settings) on 16 vCPUs (AMD EPYC), summing to 80 s.", "r²SCAN relaxation, 2 runs (24 atoms, 5 steps): 17 s (108 k-points, spin-polarised) and 29 s (250 k-points) on 16 vCPUs (AMD EPYC).", "r²SCAN single point with band energies, 2 runs (24 atoms, 250 k-points, spin-polarised): 35 s (bands at 17 k-points) and 49 s (bands at 98 k-points) on 16 vCPUs (AMD EPYC).", "Together these used 74 vCPU-minutes."]}}